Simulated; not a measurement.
{"formula": "Na2Ti2Sb2O", "space_group": "I4/mmm", "property": "relaxed structure and ground state", "method": {"name": "r²SCAN+D4", "program": "dft", "in_general": "The crystal is relaxed with density functional theory in a plane-wave PAW code, using r²SCAN+D4, with spin. That is r²SCAN, a meta-GGA functional, with the D4 correction for dispersion forces. DFT starts from a learned potential's guess (PET-MAD or PET-OMat) where that lies near the starting structure, and from the starting structure too where the guess goes far. A few collinear magnetic orders are tried wherever a moment survives, and the relaxation keeps the starting symmetry unless such an order lowers it. All this is at 0 K, for perfectly ordered crystals, without zero-point energy, spin–orbit coupling or a Hubbard U. D4 adds an attraction between pairs of atoms, whose strength goes by their elements, their numbers of neighbours and their estimated charges, and a term for triples. For many elements the pairs' strength can change abruptly with the number of neighbours, which put steps of up to 40 meV per atom in the energies of their measured crystals as we scaled the cells. Such steps turned up with Be, Na, Mg, K, Ca, Cr, Mn, Fe, Co, Ni, Rb, Sr, Tc, Ru, Pd, In, Sn, Cs, Ba, Eu, Re, Os, Tl and Pb, though seldom with some of them. Smaller ones, of up to about 7 meV per atom, also turned up with some of the other elements, most often Mo and W.", "caveats": ["The ground state's runs didn't search the filling of the open d or f shell, so a state of lower energy, perhaps with a gap, may have been missed."]}, "notes": ["The dispersion term of r²SCAN+D4 can change abruptly with an atom's number of neighbours. As we scaled measured crystals' cells, this put steps of up to 18 meV per atom in the energies of some with Na. We didn't check this crystal or its elements' references for such a step. One could make its cell and energy wrong."], "caution": "Some of these results are doubtful; see the notes after them.", "structure": {"cell": {"a": 4.158, "c": 16.421}, "sites": [["Na", "4e", 0, 0, 0.1812], ["Ti", "4c", 0, 0.5, 0], ["Sb", "4e", 0, 0, 0.3783], ["O", "2a", 0, 0, 0]], "relaxed_in": "r²SCAN+D4", "starting_structure": "a measured one from the Crystallography Open Database", "before_relaxation": {"space_group": "I4/mmm", "cell": {"a": 4.153, "c": 16.56}, "sites": [["Na", "4e", 0, 0, 0.1812], ["Ti", "4c", 0, 0.5, 0], ["Sb", "4e", 0, 0, 0.3785], ["O", "2a", 0, 0, 0]]}}, "values": {"volume_Å3_per_atom": 20.28, "density_g_per_cm3": 4.69, "formation_energy_eV_per_atom": -1.26, "band_gap_eV": 0.0, "magnetic_order": "antiferromagnetic", "net_spin_moment_μB_per_formula_unit": 0.0, "largest_atomic_spin_moment_μB": 0.52}, "measured": ["Measured at an unlisted temperature: a = 4.153 Å and c = 16.560 Å (Ozawa et al., Journal of Solid State Chemistry 153, 275, 2000; COD 1521710). The relaxed volume is 0.6% smaller. In the measured cell, the relaxed fractional coordinates put every atom within 0.01 Å of its measured place."], "notes_on_the_results": {"notes": ["Relaxed Na₂Ti₂Sb₂O: space group I4/mmm, 7 atoms in the primitive cell, 20.28 Å³ per atom, 4.69 g/cm³", "Neighbours: Na has 1 O at 2.98 Å and 5 Sb (4 at 3.10 and 1 at 3.24 Å). Ti has 2 O at 2.08 Å (180° apart), 4 Sb at 2.88 Å and 4 Ti at 2.94 Å. Sb has 4 Ti at 2.88 Å and 5 Na (4 at 3.10 and 1 at 3.24 Å). O has 4 Ti at 2.08 Å and 2 Na at 2.98 Å [OTi₄ square]. The shortest Na–Ti distance is 3.63 Å, Na–Na 3.71 Å and Sb–Sb 4.00 Å.", "Formation energy: −1.260 eV per atom, from bcc Na (space group Im-3m), ω-Ti (space group P6/mmm; r²SCAN+D4 puts this form 18 meV per atom lower than hcp Ti), rhombohedral Sb (space group R-3m) and O₂ molecules.", "Magnetism: antiferromagnetic, with no net moment. Spins are opposed in half of the Ti–Ti pairs at 2.94 Å and in half at 4.16 Å. The pairs that O bridges at over 140° are Ti–O–Ti at 4.16 Å (180°), all opposed. The moments within atomic spheres, whose radii are about 0.4 of each atom's shortest bond and so grow with it, are Ti ±0.52; Sb ±0.05 and 0.00 μB.", "This is the lowest state found from nine collinear starts. On the structure relaxed from parallel spins, rougher runs with fewer k-points give the states these energies in meV per Ti, by the share of Ti–Ti pairs that are opposed: this order (half at 2.94 Å, half at 4.16 Å and half at 8.20 Å), −21; none at 2.94 Å, none at 4.16 Å and all at 8.20 Å, −2.7; parallel, 0; all at 2.94 Å, none at 4.16 Å and none at 8.20 Å (0.2 μB on Ti), +7.0; half at 2.94 Å, all at 4.16 Å and none at 8.20 Å (0.4 μB on Ti), +29. With each relaxed and with the full k-points, this state lies 24 meV per Ti below parallel spins. The list leaves out further states, from −9.5 up.", "This order shifts atoms by up to 0.03 Å, which is averaged out in the structure above.", "Band gap (r²SCAN+D4): none, as the valence and conduction bands overlap, by at least 0.28 eV. The density of states at the Fermi level, averaged over about 0.1 eV, is 0.14 per eV per atom."]}, "run_times": {"this_calculation": ["r²SCAN+D4 single point, 8 runs: from 4 s (7 atoms, 243 k-points, light settings) to 41 s (14 atoms, 144 k-points, spin-polarised, light settings) on 4 vCPUs, summing to 2.6 min.", "r²SCAN+D4 single point, 7 runs (spin-polarised): from 6 s (14 atoms, 144 k-points, light settings) to 44 s (28 atoms, 144 k-points) on 16 vCPUs, summing to 2.7 min.", "r²SCAN+D4 relaxation, 3 runs (spin-polarised): from 14 s (7 atoms, 243 k-points, 5 steps) to 1.7 min (28 atoms, 75 k-points, 5 steps) on 16 vCPUs, summing to 2.2 min.", "r²SCAN+D4 single point with band energies, 3 runs (28 atoms, 144 k-points, spin-polarised): from 25 s (bands at 10 k-points) to 81 s (bands at 114 k-points) on 16 vCPUs, summing to 2.4 min.", "Together these used 2.1 vCPU-hours."]}}